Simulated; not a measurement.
{"formula": "FeSi2", "space_group": "Cmce", "property": "relaxed structure and ground state", "method": {"name": "r²SCAN+D3", "program": "dft", "in_general": "The crystal is relaxed with density functional theory in a plane-wave PAW code, using r²SCAN+D3, with spin. That is r²SCAN, a meta-GGA functional, with the D3(BJ) correction for dispersion forces. DFT starts from a learned potential's guess (PET-MAD or PET-OMat) where that lies near the starting structure, and from the starting structure too where the guess goes far. A few collinear magnetic orders are tried wherever a moment survives, and the relaxation keeps the starting symmetry unless such an order lowers it. All this is at 0 K, for perfectly ordered crystals, without zero-point energy, spin–orbit coupling or a Hubbard U. D3 adds an attraction between pairs of atoms, whose strength goes by their elements and their numbers of neighbours. It is used with Becke–Johnson damping and without its three-body term. D4 has one, but its pair terms differ too, since they depend on charges and have other fitted numbers. In the binding between layers, chains or molecules, that difference outweighed the triples in about half of 38 crystals that we compared. For some elements the pairs' strength can change abruptly with the number of neighbours, which put steps of up to 75 meV per atom in the energies of their measured crystals as we scaled the cells. Such steps turned up with Cr, Mn, Fe, Co, Ni, Ge, Mo, Tc, Ru, Pd, In, Sn, W, Re, Tl and Pb, though seldom with some of them.", "caveats": ["r²SCAN puts the magnetic metals Cr, Fe and Co too low in energy beside many of their compounds, so one that has been made can seem unstable, most of all where that element is among its competing phases. In our tests, the formation energies of CoSb, Co₂P, Zr₂Co, HfCo₂, FeGe, FeSi and Cr₃Si lay about 0.1 to 0.2 eV per atom above measured ones, but those of Pt's alloys with Cr or Fe (CrPt₃, FePt, FePt₃ and Fe₃Pt) lay about as far below."]}, "notes": ["r²SCAN puts the magnetic metals Cr, Fe and Co too low in energy beside many of their compounds, so one that has been made can seem unstable, most of all where that element is among its competing phases. In our tests, the formation energies of CoSb, Co₂P, Zr₂Co, HfCo₂, FeGe, FeSi and Cr₃Si lay about 0.1 to 0.2 eV per atom above measured ones, but those of Pt's alloys with Cr or Fe (CrPt₃, FePt, FePt₃ and Fe₃Pt) lay about as far below.", "The dispersion term of r²SCAN+D3 can change abruptly with an atom's number of neighbours. As we scaled measured crystals' cells, this put steps of up to 43 meV per atom in the energies of some with Fe. We didn't check this crystal or its elements' references for such a step. One could make its cell and energy wrong."], "values": {"volume_Å3_per_atom": 12.04, "density_g_per_cm3": 5.15, "formation_energy_eV_per_atom": -0.343, "band_gap_eV": 0.99, "least_direct_gap_eV": 1.06, "magnetic_order": "none"}, "structure": {"cell": {"a": 9.761, "b": 7.673, "c": 7.72}, "sites": [["Fe", "8d", 0.2164, 0, 0], ["Fe", "8f", 0, 0.1927, 0.1874], ["Si", "16g", 0.1267, 0.0448, 0.7267], ["Si", "16g", 0.1283, 0.2263, 0.4501]], "relaxed_in": "r²SCAN+D3", "starting_structure": "a measured one from the Crystallography Open Database", "before_relaxation": {"space_group": "Cmce", "cell": {"a": 9.863, "b": 7.791, "c": 7.833}, "sites": [["Fe", "8d", 0.2146, 0, 0], ["Fe", "8f", 0, 0.1914, 0.1851], ["Si", "16g", 0.1273, 0.045, 0.7261], ["Si", "16g", 0.1282, 0.2254, 0.4488]]}}, "measured": ["Measured at an unlisted temperature: a = 9.863 Å, b = 7.791 Å and c = 7.833 Å (Dusausoy et al., Acta Crystallographica B 27, 1209, 1971; COD 2106045). The relaxed volume is 3.9% smaller. In the measured cell, the relaxed fractional coordinates put every atom within 0.03 Å of its measured place."], "notes_on_the_results": {"notes": ["Relaxed FeSi₂: space group Cmce, 24 atoms in the primitive cell, 12.04 Å³ per atom, 5.15 g/cm³", "Neighbours: Fe1 has 8 Si at 2.30 to 2.35 Å and 2 Fe at 2.96 Å. Fe2 has 8 Si (4 at 2.30, 2 at 2.38 and 2 at 2.40 Å) and 2 Fe at 2.96 Å. Si1 has 4 Fe at 2.30 to 2.38 Å and 5 Si at 2.43 to 2.55 Å. Si2 has 4 Fe (2 at 2.30, 1 at 2.34 and 1 at 2.40 Å) and 5 Si at 2.46 to 2.55 Å.", "Formation energy: −0.343 eV per atom, from ferromagnetic bcc Fe (space group Im-3m) and Si (space group Fd-3m).", "Magnetism: no moments survive from a start with parallel spins.", "Band gap (r²SCAN+D3): 0.99 eV, indirect, from the zone-boundary point k = (1, 0, 0) to a point near k = (0.19, 0, 0.33). The least direct gap is 1.06 eV, at the zone-boundary point k = (1, 0, 0). Here k is in the reciprocal axes of the conventional cell."]}, "run_times": {"this_calculation": ["r²SCAN+D3 single point, 2 runs (24 atoms): 15 s (128 k-points) and 18 s (36 k-points, spin-polarised) on 4 vCPUs (AMD EPYC).", "r²SCAN+D3 relaxation (24 atoms, 36 k-points, 6 steps): 14 s on 16 vCPUs (Intel Xeon).", "r²SCAN+D3 single point with band energies, 2 runs (24 atoms, 72 k-points): 10 s (bands at 27 k-points) and 15 s (bands at 102 k-points) on 16 vCPUs.", "s-dftd3, D3 dispersion energies at several volumes (24 atoms): 1 s on 4 vCPUs (AMD EPYC).", "Together these used 13 vCPU-minutes."]}}